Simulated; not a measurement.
{"formula": "Mg3Ti2TaN6", "space_group": "C2/m", "property": "optical response and colour of a metal", "method": {"name": "r²SCAN", "program": "dft", "known_error": "In our tests on 21 metals, its reflectance near 633 nm missed the measured one by 4 percentage points in the median, but by 19 to 28 in copper, TiN and AuAl₂, and in an earlier test by 38 in VN."}, "notes": ["The spectrum is that of independent particles, without local fields or spin–orbit coupling. The free electrons' damping isn't calculated, but taken as 0.1 eV. The transitions between bands are smeared by 0.1 eV, and their lifetimes, which would smooth peaks and dips, are left out.", "A reflectance is a flat surface's at normal incidence, and the colour is that of its mirror reflection in daylight. They and ε are means over polarisations. The film is free-standing and has that mean ε, and the sunlight is AM1.5G. The sphere is far smaller than the wavelength, and a value for a range is a mean over photon energy.", "The lowest plasmon is taken as the first energy at which ε₁ rises through zero with an ε₂ under 2, or under 5 if that zero is sharp. The strongest peak of energy loss can lie far higher."], "values": {"unscreened_plasma_energy_of_free_electrons_eV": 3.5, "least_unscreened_plasma_energy_over_polarisations_eV": 2.69, "polarisation_of_plasmon_and_onset": "in the direction in which the crystal conducts best", "lowest_plasmon_eV": 1.29, "interband_onset_eV": null, "width_of_clear_window_above_plasmon_eV": 0.84, "reflectance_percent": {"450 nm": 37, "550 nm": 28, "633 nm": 22, "650 nm": 20}, "permittivity_at_633_nm": {"ε1": 7.5, "ε2": 0.43}, "interband_ε2": {"0.5 eV": 1.0, "0.75 eV": 0.47, "1 eV": 0.38, "1.25 eV": 0.32, "1.5 eV": 0.21, "2 eV": 0.3, "3 eV": 12, "5 eV": 5.1}, "colour_CIELAB": {"L*": 59, "a*": -2, "b*": -13, "C*": 13}, "sunlight_absorbed_by_an_opaque_piece_percent": 66, "daylight_through_a_10_nm_film_percent": 69, "width_of_hyperbolic_range_eV": 0.1, "absorption_of_a_small_sphere_in_water_um2_per_um3": {"400 to 700 nm": 4.8, "700 to 1350 nm": 12}, "mean_interband_ε2_from_800_to_2500_nm": 0.42}, "structure": {"cell": {"a": 13.326, "b": 3.031, "c": 6.13, "beta": 104.22}, "sites": [["Mg", "2a", 0, 0, 0], ["Mg", "4i", 0.3307, 0, 0.6678], ["Ti", "4i", 0.3297, 0, 0.1609], ["Ta", "2c", 0, 0, 0.5], ["N", "4i", 0.1627, 0, 0.5917], ["N", "4i", 0.1711, 0, 0.0734], ["N", "4i", 0.4977, 0, 0.2578]], "relaxed_in": "r²SCAN", "starting_structure": "a calculated one from the Alexandria database"}, "ground_state": {"method": "r²SCAN", "program": "dft", "energy_above_hull_meV_per_atom": 19, "magnetic_order": "none"}, "notes_on_the_results": {"notes": ["The free electrons' plasma energy is 3.50 eV (4.0 along b, 3.7 at 52° from c and 2.7 at 37° from a). The plasmon is given for light polarised in the direction in which the crystal conducts best. With the transitions between bands, the lowest plasmon lies at 1.29 eV, where that polarisation's ε₁ rises through zero and ε₂, with the free electrons' part, is 0.98.", "Up to 8 eV, the mean ε₂ of the transitions between bands has local peaks of 12 at 3.0 eV and 8.9 at 6.7 eV. For light polarised in the direction in which the crystal conducts best, the ε₂ of the transitions between bands is already over 1 at 0.3 eV, the lowest energy that is looked at, so no onset is given. But it falls under 1 higher up. Counting only energies below 5 eV, it stays there longest from 0.65 eV, and that stretch ends at 2.13 eV. It stays under 1 from the plasmon up to 2.13 eV, which is a clear window of 0.84 eV.", "At 633 nm, depending on the polarisation, the reflectance runs from 18 to 24%, a contrast of 6 points.", "Between 0.5 and 5 eV, a small sphere of it in water absorbs with its most prominent peak at 1.10 eV, where its cross-section for each volume is 41 μm² per μm³ and ε is −3.8 + 1.6i for the polarisation that absorbs most. The sphere's plasmon needs ε₁ near −3.5 and a small ε₂.", "From 1.12 eV to 1.22 eV the crystal is hyperbolic: ε₁ is negative for one polarisation and positive for another, and in both larger in size than ε₂. The loss matters least at 1.15 eV, where ε is −2.7 + 1.4i along b and 1.1 + 0.57i at 37° from a. Its lower end is set by the positive ε₁, and just beyond it ε is 0.61 + 0.62i at 37° from a. Its upper end is set by the negative ε₁, and just beyond it ε is −1.0 + 1.1i along b.", "The remaining notes are on the crystal's structure and ground state.", "The ground state's Fermi level lies about 1.0 eV above a gap of about 0.7 eV, with 1 electron between them for every 12 atoms."]}, "run_times": {"this_property": ["r²SCAN single point with independent-particle optics (12 atoms, 525 k-points, 106 bands, k·p interpolation between the k-points): 33 s on 16 vCPUs (AMD EPYC)."]}}